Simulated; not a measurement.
{"formula": "Rb3Y3SnS8", "space_group": "R-3m", "property": "Bader charges", "method": {"name": "r²SCAN+rVV10, with Bader's analysis of the density", "program": "our DFT code", "known_error": "In our tests on over 100 crystals, our DFT code's and VASP's mean charges of an element differed by 0.01 e in the median, and by about 0.3 e at most, in perchlorates, where our DFT code's match a calculation with all the electrons."}, "notes": ["Sites are numbered by element in the order of the structure's list, and are given only where an element's atoms differ by 0.05 e or more.", "A Bader charge is not an oxidation state: in a salt it's usually smaller, and in an alloy it also counts how the atoms share the space.", "Our own script averages the atoms' charges, and gives any maximum of the density on a bond between two like atoms of a non-metal or metalloid to those atoms.", "The values leave out spin–orbit coupling."], "caution": "The crystal's structure or ground state is in some doubt; see the notes after the results.", "values": {"mean_charges_e": {"Rb": 0.82, "Y": 2.04, "Sn": 1.69, "S": -1.28}, "charges_of_unlike_sites_e": {"S1": -1.41, "S2": -1.24}, "mean_basin_volumes_Å3": {"Rb": 27.7, "Y": 14.5, "Sn": 15.1, "S": 33.0}}, "structure": {"cell": {"a": 7.922, "c": 23.288}, "sites": [["Rb", "9d", 0.5, 0, 0.5], ["Y", "9e", 0.5, 0, 0], ["Sn", "3a", 0, 0, 0], ["S", "6c", 0, 0, 0.2694], ["S", "18h", 0.1583, 0.8417, 0.0623]], "relaxed_in": "r²SCAN+rVV10", "starting_structure": "a calculated one from the Alexandria database"}, "ground_state": {"method": "r²SCAN+rVV10", "program": "our DFT code", "energy_above_hull_meV_per_atom": 21, "magnetic_order": "none"}, "notes_on_the_results": {"notes": ["The basins leave out 4% of the cell, where the density is under 0.001 electrons per bohr³.", "The remaining notes are on the crystal's structure and ground state.", "At its size, the gap in r²SCAN+rVV10 is typically 20 to 40% too narrow, by our tests, and can be under half the real one."]}, "run_times": {"this_property": ["Our DFT code, r²SCAN+rVV10 single point with Bader charges (15 atoms, 100 k-points): 38 s on 4 vCPUs (Intel Xeon)."]}}